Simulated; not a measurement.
{"formula": "MnTiV2O6", "space_group": "P1", "property": "piezoelectric response", "method": {"name": "r²SCAN+U (U = 1.7 eV on Mn, 1.4 eV on Ti and 1 eV on V), from the Berry phases and stresses of strained cells, the Born charges and the vibrations at Γ, at 0 K, with those charges from Berry phases, and with the electronic permittivity in HSE06, in its magnetic order", "program": "dft", "known_error": "In our tests of r²SCAN on three crystals like wurtzite, d₃₃ was 2 to 20% from the measured one, and a soft crystal's coefficients, or those whose electrons' and atoms' parts largely cancel, can be much further off; none of those tests was on a magnet."}, "notes": ["Perturbation theory here doesn't take r²SCAN with spin, so the electronic permittivity, on which k² and g rest in part, is HSE06's. In our tests HSE06's electronic permittivity was 5% below the measured one in MnO, and 7 to 25% below PBEsol+U's in four oxides.", "The coefficients are the independent ones of one domain, in Voigt's notation, with x along a and y in the plane of a and b. e is for a held strain, and d for a free crystal. Both change sign in the inverted crystal.", "The remaining notes are on the crystal's structure and ground state.", "In our tests on oxides, the gap in r²SCAN with a U missed measured ones by 0.5 eV on average, and was about as often too wide as too narrow.", "r²SCAN+U can choose the wrong magnetic order, or give one to a crystal that really has none.", "With a U, an order of the d orbitals can distort a crystal far more than it really does."], "caution": "The crystal's structure or ground state is in some doubt; see the notes after the results.", "values": {"largest_longitudinal_e_C_per_m2": 1.66, "largest_longitudinal_d_pC_per_N": 12.9, "largest_shear_d_pC_per_N": 24.6, "size_of_hydrostatic_d_pC_per_N": 2.2, "largest_longitudinal_g_mV_m_per_N": 67.5, "largest_thickness_coupling_k2_percent": 5.6, "largest_shear_thickness_coupling_k2_percent": 14.5, "largest_clamped_film_e31f_C_per_m2": 1.86, "largest_harvesting_figure_GPa": 20.1, "e_C_per_m2": {"e11": 0.29, "e12": -0.48, "e13": -0.01, "e14": 0.27, "e15": -0.96, "e16": -0.31, "e21": -0.42, "e22": -0.31, "e23": -0.07, "e24": -1.13, "e25": -0.57, "e26": -0.41, "e31": -0.37, "e32": -0.31, "e33": 0.06, "e34": -0.14, "e35": -0.01, "e36": 0.06}, "d_pC_per_N": {"d11": 2.2, "d12": -2.9, "d13": 0.4, "d14": 1.6, "d15": -14.4, "d16": -4.6, "d21": -1.4, "d22": -0.7, "d23": 0.2, "d24": -21.2, "d25": -12.5, "d26": -6.3, "d31": -1.3, "d32": -0.9, "d33": 1.2, "d34": -2.4, "d35": -0.6, "d36": 0.5}}, "structure": {"cell": {"a": 5.09, "b": 5.098, "c": 5.462, "alpha": 89.73, "beta": 62.58, "gamma": 60.58}, "sites": [["Mn", "1a", 0, 0, 0], ["Ti", "1a", 0.9942, 0.5055, 0.5253], ["V", "1a", 0.5825, 0.707, 0.1324], ["V", "1a", 0.5826, 0.203, 0.6313], ["O", "1a", 0.0756, 0.5893, 0.8379], ["O", "1a", 0.0921, 0.7953, 0.3506], ["O", "1a", 0.4466, 0.1263, 0.3555], ["O", "1a", 0.5, 0.9173, 0.8358], ["O", "1a", 0.7552, 0.329, 0.8288], ["O", "1a", 0.7656, 0.4395, 0.3548]], "relaxed_in": "r²SCAN+U (U = 1.7 eV on Mn, 1.4 eV on Ti and 1 eV on V)", "starting_structure": "a calculated one from the Alexandria database"}, "ground_state": {"method": "r²SCAN+U", "program": "dft", "energy_above_hull_meV_per_atom": 29, "magnetic_order": "ferrimagnetic"}, "notes_on_the_results": {"notes": ["Elastic constants, with the atoms free and no field: C₁₁ = 314, C₁₂ = 161, C₁₃ = 137, C₂₂ = 314, C₂₃ = 141, C₃₃ = 293, C₄₄ = 61.1, C₅₅ = 68.0 and C₆₆ = 85.5 GPa, among others.", "The longitudinal e is largest in size along (x, y, z) = (0.50, 0.73, 0.47), at −1.66 C/m². Of that, −0.22 comes from the electrons with the atoms held, and −1.44 from the atoms' shifts.", "A plate's most nearly longitudinal thickness vibration has a coupling k² of up to 5.6%, with the plate's normal along (x, y, z) = (0.44, 0.72, 0.54). Along it, the static permittivity with the cell held is 18.2, and the stiffness against stretching is 272 GPa. A shear thickness vibration's k² is up to 14.5%, with the normal along (x, y, z) = (0.48, 0.88, −0.04). Its motion is along (x, y, z) = (0.08, 0.00, 1.00), with an e of 1.24 C/m² in size and a stiffness at zero field of 52.8 GPa. The static permittivity along that normal is 19.5.", "In a film that its substrate holds in the plane, the transverse coefficient e₃₁,f, which is the charge on its faces for a stretch in the plane, is up to 1.86 C/m² in size, with the film's normal along (x, y, z) = (0.43, 0.78, 0.45). With that normal, e₃₁,f is +1.86 C/m² for a stretch along (x, y, z) = (−0.44, −0.26, 0.86), against +0.79 for one across that. Of the +1.86, +0.23 comes from the electrons with the atoms held, and +1.63 from the atoms' shifts. The harvesting figure e₃₁,f²/ε is up to 20.1 GPa, with the normal along (x, y, z) = (0.34, 0.81, 0.48), where e₃₁,f is 1.85 C/m² in size and the film's relative permittivity is 19.3.", "In size, the largest longitudinal d is 12.9 pC/N, along (x, y, z) = (0.48, 0.72, 0.50). The largest voltage coefficient g of a plate with electrodes on its faces, which is d over the free crystal's permittivity, both along its normal, is 67.5 mV m/N, along (x, y, z) = (0.43, 0.72, 0.54). The largest shear coefficient of any cut is 24.6 pC/N in size, with the field along (x, y, z) = (0.43, 0.90, −0.05), and the shear in a plane that contains the field. The hydrostatic coefficient, which is the polarisation that an equal pressure on all sides gives, is 2.2 pC/N in size.", "For comparison, the crystal was relaxed again and calculated wholly in PBEsol, with a U of 3.9 eV on Mn and 2.4 eV on V. Its volume there is 0.8% smaller. Its gap on the k-mesh is then 0.88 eV. That gives a largest longitudinal e of 1.82 C/m² and d of 26.7 pC/N. That relaxation, and any run in PBEsol with phonons or Berry phases, count in this record's times, but not in its values.", "The remaining notes are on the crystal's structure and ground state.", "The crystal's relaxation began in space group R3 with 10 atoms in the primitive cell, and didn't keep that symmetry."]}, "run_times": {"this_property": ["r²SCAN+U finite-difference Γ-point phonons with their ground state (10 atoms, 6×6×6 k-mesh, spin-polarised): 19 min on 16 vCPUs (Intel Xeon).", "r²SCAN+U single point with Berry-phase polarisation, 74 runs (10 atoms, spin-polarised): from 26 s to 84 s (both of those: 294 k-points) on 16 vCPUs, summing to 67 min.", "HSE06 single point (10 atoms, 100 k-points, spin-polarised): 8.9 min on 16 vCPUs (Intel Xeon).", "HSE06 DFPT permittivity and Born charges with their ground state (10 atoms, 100 k-points, further k-points of its own for the field's response, spin-polarised): 8.1 min on 32 vCPUs (Intel Xeon).", "PBEsol+U single point, 4 runs (10 atoms, spin-polarised): from 6 s (48 k-points, light settings) to 31 s (100 k-points) on 4 vCPUs, summing to 71 s.", "PBEsol+U single point (10 atoms, 384 k-points, spin-polarised): 43 s on 16 vCPUs (AMD EPYC).", "PBEsol+U search for the lowest filling of the orbitals, 2 runs (10 atoms, 3×3×3 k-mesh, spin-polarised, light settings): 9 to 30 s each on 4 vCPUs (AMD EPYC).", "PBEsol+U relaxation, 2 runs (10 atoms, spin-polarised): 42 s (432 k-points, 2 steps) and 63 s (210 k-points, 10 steps) on 16 vCPUs (Intel Xeon).", "PBEsol+U single point with band energies, 3 runs (10 atoms, 432 k-points, spin-polarised): from 28 s (bands at 45 k-points) to 81 s (bands at 657 k-points) on 16 vCPUs (Intel Xeon), summing to 2.5 min.", "PBEsol+U DFPT Γ-point phonons, permittivity and Born charges with their ground state (10 atoms, 6×6×6 k-mesh, further k-points of its own for the field's response, spin-polarised): 4.2 min on 16 vCPUs (Intel Xeon).", "PBEsol+U single point with Berry-phase polarisation, 13 runs (10 atoms, 9×9×9 k-mesh, spin-polarised): 35 to 89 s each on 16 vCPUs, summing to 14 min.", "Together these used 36 vCPU-hours."]}}